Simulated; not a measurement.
{"material": "amorphous SiO₂/largely crystalline HfO₂ with an oxide layer of 75% Pb and 25% Cs", "family": "dipole layers between amorphous silica and largely crystalline hafnia", "design": {"dopant": "Cs", "codopant": "Pb", "share": 75}, "added_cations_1e14_per_cm2": {"Cs": 1.81, "Pb": 5.44}, "method": "Learned potentials made this structure. NEP89 quenched the two films, and PET-MAD relaxed them, and then, with every mass set to 25 u, melted the middle of the stack at 5000 K, held it at 3200 K for 4.5 ps, cooled it to 1400 K in 9 ps and then to 100 K, and relaxed it. r²SCAN at 500 eV (PAW, Γ point, dipole correction) then relaxed it for up to 12 steps, towards 0.12 eV/Å. Atoms tagged 0 stayed where the potentials put them, and those tagged 2 moved as one body. The undoped stacks' and crystalline oxides' values were calculated beforehand in the DFT code, with the same PAW files. A threshold shift is the vacuum step of a blank, which is the same stack with a layer of HfO₂, less this stack's.", "check_against_measurements": "This method missed its check: for six elements, differences between mean shifts were 0.32 V off, where 0.25 was allowed and predicting no change gives 0.44. That supports a large change's direction, and not its size. The other quantities are unchecked. No measured shift was compared for Cs. No measured shift was compared for Pb.", "limits": "There is no silicon channel, gate metal or fixed charge, and the layer was put at the interface by hand. The potentials have no explicit long-range electrostatics. PET-MAD's energies favour large dipoles more than r²SCAN's do, so it probably exaggerates differences between layers. The slab's free faces can set its gap. The melt's height is fixed by an assumed volume for each oxide, which the added thickness mostly repeats.", "note": "This is one small glass. Its step scatters from glass to glass by 0.6 to 1.2 V, depending on the layer, so only the mean of many is a prediction. A state's shares are as the DFT code divides it among the atoms, and another division would give other shares.", "zero_of_the_shifts": "The blank only adds HfO₂ to HfO₂, which should shift nothing, yet its vacuum step lies 0.26 ± 0.05 V from that of the stack with no layer, for an unknown cause. So the zero of these shifts is unsure by about that much, and those from the blank were mostly more negative than the measured ones.", "threshold_shift_of_all_cells_V": {"mean": -1.32, "standard_error": 0.08, "cells": 127, "mean_from_the_stack_with_no_layer": -1.052}, "r2SCAN": {"vacuum_step_hafnia_less_silica_eV": -0.327, "slab_gap_eV": 3.421, "highest_filled_state_shares": {"O": 0.82, "Si": 0.0, "Hf": 0.03, "Pb": 0.14, "Cs": 0.0}, "lowest_empty_state_shares": {"O": 0.39, "Si": 0.01, "Hf": 0.25, "Pb": 0.34, "Cs": 0.01}, "threshold_shift_V": -0.441, "largest_force_left_eV_per_angstrom": 0.1, "dopants": {"Cs": {"effective_coordination_number": 5.31, "oxygen_bond_angstrom": 3.195, "share_of_its_oxygens_on_Si": 0.67, "share_of_its_oxygens_on_Hf": 0.33}, "Pb": {"effective_coordination_number": 3.56, "oxygen_bond_angstrom": 2.345, "share_of_its_oxygens_on_Si": 0.22, "share_of_its_oxygens_on_Hf": 0.78}}, "Si_O_Si_bridges": 46, "oxygens_on_one_Si": 4, "O_O_bonds": 0}, "structure_from_the_learned_potentials": {"cell_angstrom": [10.5, 10.5, 30.0], "elements": "O Si Si O O Si Si O O Si O O O O O O Si Si O O O O O Si O O O O O Si O O Si Si Si O O O O O Si O Si O O Si O Si O O O O O O Si Si Si O Si O Si O O O O O Si Si Si O O O O O Hf O O O O O Hf O Hf O Hf O O O O Hf O O O O O Hf O Hf Hf O Hf O O Hf Hf O O O O Hf O O Hf O O Hf Hf O Hf Hf O Hf Hf O O O Hf O O O O Hf O Hf O O Hf Hf O O O O O O Pb O O Cs O Pb Cs O O Pb O Pb Pb Pb O", "tags": "100010010110110111110011000011111010011100101100100110011100101100100111222212212121221211222221122221211212112212211212111111212112211222111111111111111111111", "positions_angstrom": [[1.481, 2.669, 10.905], [0.858, 0.258, 6.602], [0.683, 7.931, 6.254], [0.767, 7.976, 7.884], [7.777, 3.981, 12.979], [5.648, 7.048, 6.508], [1.409, 3.101, 6.667], [1.72, 6.616, 14.568], [6.904, 7.275, 5.456], [3.345, 1.437, 13.015], [0.195, 9.335, 12.152], [8.52, 2.298, 8.129], [4.255, 1.197, 14.299], [7.912, 9.271, 11.619], [2.857, 6.079, 7.973], [4.346, 2.198, 11.918], [2.677, 5.521, 13.855], [4.897, 1.378, 10.607], [9.526, 7.266, 11.088], [1.932, 9.072, 10.195], [10.346, 3.455, 6.408], [1.143, 9.414, 5.72], [2.122, 2.4, 13.465], [9.454, 8.879, 11.126], [4.306, 6.373, 5.852], [8.108, 4.556, 6.908], [7.948, 8.412, 7.541], [8.141, 2.042, 5.656], [6.425, 9.166, 9.525], [7.547, 2.538, 9.435], [9.569, 4.732, 11.138], [0.886, 5.911, 9.728], [3.946, 7.277, 11.851], [8.178, 8.204, 5.92], [6.308, 9.204, 11.114], [1.36, 10.481, 8.124], [1.685, 6.778, 5.726], [3.621, 1.634, 9.594], [5.323, 10.474, 11.382], [3.367, 4.641, 14.998], [8.206, 0.493, 6.21], [6.148, 6.028, 7.656], [8.871, 3.512, 11.957], [6.993, 0.261, 7.304], [1.691, 4.777, 12.704], [1.83, 9.385, 11.792], [1.627, 2.932, 8.254], [8.802, 3.104, 6.733], [9.914, 9.43, 9.671], [5.395, 8.51, 7.238], [6.852, 3.969, 9.159], [8.414, 2.445, 10.798], [3.427, 6.763, 10.41], [9.749, 0.4, 6.724], [2.838, 5.842, 6.379], [2.478, 2.823, 9.63], [9.798, 5.957, 10.148], [3.956, 6.108, 12.949], [6.639, 9.308, 7.973], [1.596, 1.596, 6.034], [1.234, 3.252, 12.411], [2.412, 4.269, 6.094], [5.458, 7.949, 11.728], [6.228, 1.635, 9.725], [9.667, 7.594, 5.73], [8.064, 9.692, 5.215], [2.522, 5.767, 9.513], [0.899, 9.18, 8.975], [7.376, 5.182, 8.225], [8.624, 5.94, 9.012], [10.182, 2.925, 12.767], [3.122, 4.295, 9.834], [4.658, 6.485, 22.974], [4.327, 8.234, 24.785], [3.179, 9.985, 24.359], [7.136, 4.735, 24.738], [0.77, 6.219, 19.2], [9.58, 8.238, 24.782], [7.179, 9.988, 22.779], [6.654, 2.854, 15.958], [0.515, 1.235, 23.252], [8.688, 6.413, 19.047], [5.772, 4.734, 23.26], [8.575, 4.775, 21.128], [3.182, 2.984, 24.356], [1.884, 4.74, 24.735], [4.72, 0.791, 17.248], [7.185, 6.479, 22.777], [0.578, 8.335, 17.55], [9.814, 1.365, 19.132], [4.655, 2.985, 22.966], [4.653, 9.988, 22.974], [9.906, 6.488, 22.969], [1.883, 1.235, 24.725], [9.58, 4.74, 24.785], [2.002, 10.219, 20.663], [3.441, 2.651, 18.932], [8.435, 6.485, 24.362], [5.77, 1.237, 23.264], [9.578, 1.231, 24.78], [8.433, 2.986, 24.367], [3.494, 9.797, 19.225], [1.93, 2.989, 22.772], [2.114, 2.913, 20.564], [7.457, 6.509, 20.761], [7.185, 2.986, 22.781], [3.302, 1.217, 20.975], [9.906, 2.989, 22.977], [0.717, 1.254, 21.149], [6.88, 1.299, 17.102], [9.899, 9.985, 22.964], [7.138, 8.235, 24.731], [9.91, 4.687, 19.648], [1.93, 9.982, 22.772], [1.934, 6.485, 22.772], [7.31, 2.975, 20.625], [10.044, 7.993, 19.322], [4.324, 1.24, 24.785], [7.576, 9.919, 20.647], [3.182, 6.484, 24.36], [3.231, 4.602, 20.653], [4.745, 1.08, 19.455], [2.156, 6.31, 20.668], [6.144, 8.178, 21.024], [0.762, 4.637, 21.193], [1.974, 0.323, 16.03], [0.52, 4.739, 23.258], [1.019, 8.302, 20.876], [1.886, 8.237, 24.729], [2.811, 8.29, 12.437], [3.571, 7.061, 19.654], [8.433, 9.984, 24.361], [7.136, 1.239, 24.74], [2.114, 9.599, 17.484], [9.182, 9.812, 19.3], [4.326, 4.731, 24.779], [0.519, 8.239, 23.254], [5.768, 8.236, 23.26], [8.658, 3.223, 19.115], [6.426, 10.318, 19.028], [6.068, 4.792, 20.912], [5.989, 1.249, 21.168], [6.954, 10.37, 15.755], [8.864, 1.236, 17.433], [5.769, 3.583, 14.147], [8.702, 8.098, 20.998], [2.515, 0.26, 12.242], [9.776, 0.574, 14.77], [0.665, 3.063, 19.125], [3.114, 2.229, 16.403], [9.357, 6.378, 14.169], [8.507, 1.274, 20.739], [6.125, 2.584, 18.964], [4.967, 9.711, 15.243], [1.128, 0.242, 18.895], [4.743, 4.57, 18.971], [5.109, 8.181, 18.594], [2.236, 6.31, 16.737], [3.466, 8.208, 16.865]]}, "structure_after_r2SCAN": {"cell_angstrom": [10.5, 10.5, 30.0], "elements": "O Si Si O O Si Si O O Si O O O O O O Si Si O O O O O Si O O O O O Si O O Si Si Si O O O O O Si O Si O O Si O Si O O O O O O Si Si Si O Si O Si O O O O O Si Si Si O O O O O Hf O O O O O Hf O Hf O Hf O O O O Hf O O O O O Hf O Hf Hf O Hf O O Hf Hf O O O O Hf O O Hf O O Hf Hf O Hf Hf O Hf Hf O O O Hf O O O O Hf O Hf O O Hf Hf O O O O O O Pb O O Cs O Pb Cs O O Pb O Pb Pb Pb O", "tags": "100010010110110111110011000011111010011100101100100110011100101100100111222212212121221211222221122221211212112212211212111111212112211222111111111111111111111", "positions_angstrom": [[1.509, 2.523, 10.868], [0.858, 0.258, 6.602], [0.683, 7.931, 6.254], [0.767, 7.976, 7.884], [7.85, 3.874, 13.078], [5.648, 7.048, 6.508], [1.409, 3.101, 6.667], [1.855, 6.15, 14.649], [6.904, 7.275, 5.456], [3.376, 1.236, 13.019], [0.208, 9.274, 12.153], [8.52, 2.298, 8.129], [4.262, 0.846, 14.278], [7.919, 9.216, 11.604], [2.857, 6.079, 7.973], [4.339, 2.1, 11.958], [2.879, 5.221, 13.813], [4.916, 1.341, 10.62], [9.564, 7.244, 11.054], [1.926, 8.967, 10.178], [10.346, 3.455, 6.408], [1.143, 9.414, 5.72], [2.104, 2.139, 13.468], [9.464, 8.846, 11.116], [4.306, 6.373, 5.852], [8.108, 4.556, 6.908], [7.948, 8.412, 7.541], [8.141, 2.042, 5.656], [6.442, 9.134, 9.519], [7.563, 2.547, 9.455], [9.566, 4.728, 11.187], [0.891, 5.837, 9.712], [3.956, 7.176, 11.866], [8.178, 8.204, 5.92], [6.314, 9.15, 11.11], [1.36, 10.481, 8.124], [1.685, 6.778, 5.726], [3.672, 1.61, 9.569], [5.353, 10.431, 11.362], [3.65, 4.252, 14.836], [8.206, 0.493, 6.21], [6.148, 6.028, 7.656], [8.918, 3.477, 12.001], [6.993, 0.261, 7.304], [1.92, 4.54, 12.614], [1.838, 9.252, 11.778], [1.627, 2.932, 8.254], [8.802, 3.104, 6.733], [9.921, 9.443, 9.676], [5.395, 8.51, 7.238], [6.852, 3.969, 9.159], [8.447, 2.454, 10.801], [3.441, 6.693, 10.414], [9.749, 0.4, 6.724], [2.838, 5.842, 6.379], [2.502, 2.77, 9.614], [9.81, 5.911, 10.156], [4.068, 6.002, 12.946], [6.639, 9.308, 7.973], [1.596, 1.596, 6.034], [1.313, 3.067, 12.394], [2.412, 4.269, 6.094], [5.443, 7.905, 11.708], [6.257, 1.634, 9.763], [9.667, 7.594, 5.73], [8.064, 9.692, 5.215], [2.527, 5.717, 9.511], [0.899, 9.18, 8.975], [7.376, 5.182, 8.225], [8.638, 5.909, 9.013], [10.248, 2.853, 12.748], [3.133, 4.244, 9.817], [4.707, 5.525, 22.982], [4.377, 7.274, 24.793], [3.228, 9.025, 24.367], [7.186, 3.775, 24.747], [0.818, 5.274, 19.194], [9.63, 7.278, 24.79], [7.228, 9.028, 22.788], [6.756, 2.314, 16.117], [0.565, 0.275, 23.261], [8.739, 5.477, 19.046], [5.821, 3.774, 23.269], [8.63, 3.833, 21.131], [3.231, 2.025, 24.365], [1.934, 3.78, 24.743], [4.789, 0.072, 17.193], [7.234, 5.519, 22.786], [0.654, 7.403, 17.53], [9.827, 0.406, 19.132], [4.704, 2.025, 22.974], [4.703, 9.028, 22.983], [9.956, 5.528, 22.978], [1.932, 0.275, 24.733], [9.629, 3.78, 24.794], [2.042, 9.272, 20.672], [3.462, 1.71, 18.953], [8.484, 5.525, 24.37], [5.82, 0.277, 23.272], [9.627, 0.271, 24.789], [8.483, 2.026, 24.376], [3.511, 8.91, 19.17], [1.979, 2.029, 22.781], [2.144, 1.968, 20.582], [7.52, 5.572, 20.774], [7.235, 2.026, 22.789], [3.344, 0.266, 20.987], [9.955, 2.029, 22.985], [0.764, 0.296, 21.154], [6.926, 0.646, 17.072], [9.949, 9.025, 22.972], [7.188, 7.275, 24.739], [9.957, 3.739, 19.648], [1.979, 9.022, 22.78], [1.984, 5.525, 22.781], [7.363, 2.034, 20.646], [10.086, 7.06, 19.319], [4.374, 0.28, 24.793], [7.588, 8.96, 20.637], [3.231, 5.524, 24.368], [3.269, 3.668, 20.652], [4.786, 0.148, 19.479], [2.189, 5.379, 20.668], [6.202, 7.221, 21.028], [0.808, 3.684, 21.189], [2.047, -0.406, 16.099], [0.57, 3.779, 23.266], [1.062, 7.352, 20.876], [1.936, 7.277, 24.738], [2.756, 8.12, 12.456], [3.59, 6.155, 19.638], [8.483, 9.024, 24.369], [7.185, 0.279, 24.748], [2.133, 8.744, 17.467], [9.162, 8.85, 19.256], [4.376, 3.771, 24.788], [0.569, 7.279, 23.262], [5.817, 7.276, 23.269], [8.688, 2.284, 19.125], [6.39, 9.333, 19.041], [6.114, 3.843, 20.922], [6.03, 0.299, 21.169], [6.945, 9.885, 15.558], [8.898, 0.352, 17.414], [5.876, 3.118, 14.294], [8.768, 7.149, 21.001], [2.594, 0.107, 12.14], [9.847, 0.44, 14.739], [0.703, 2.096, 19.127], [3.112, 1.509, 16.533], [9.471, 6.322, 14.324], [8.536, 0.314, 20.728], [6.161, 1.659, 18.991], [4.921, 9.238, 15.184], [1.115, -0.743, 18.921], [4.787, 3.68, 19.006], [5.158, 7.254, 18.544], [2.338, 5.522, 16.748], [3.542, 7.412, 16.844]]}, "run_times": ["melt and quench of 2 cells with the learned potential PET-MAD, 64 runs (159 atoms): 3,173 to 6,071 s each on 4 vCPUs (AMD EPYC).", "r²SCAN relaxation, 127 runs (159 atoms): 117 to 1,198 s each on 16 vCPUs (AMD EPYC, Intel Xeon).", "HSE06 single point, 4 runs (159 atoms): 474 to 796 s each on 16 vCPUs (AMD EPYC, Intel Xeon)."]}